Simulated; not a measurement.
{"formula": "AuSn2As", "space_group": "R-3m", "property": "Mössbauer parameters", "of": {"nucleus": "119Sn"}, "method": {"name": "r²SCAN", "program": "dft", "known_error": "In our tests its isomer shifts missed 27 measured ones by 0.12 mm/s on average, and its splittings were typically a quarter off, and too large for tin(II)."}, "notes": ["The parameters are for atoms at rest. Velocities are for the γ ray of 23.87 keV. The splitting has the sign of eQVzz, for the excited level's tabulated quadrupole moment Q of −132 mb (Stone, IAEA, INDC(NDS)-0833, 2021).", "The isomer shift is against CaSnO₃ or SnO₂, from the density at the nucleus by a straight line that is fitted to the measured shifts of 27 sites. How well it ranks similar crystals hasn't been tested.", "Spin–orbit coupling is left out, which can move the gradients at and beside Au and Sn. In our tests it moved some heavy elements' by next to nothing, and Bi's in Bi₂Se₃ by over half."], "structure": {"cell": {"a": 3.963, "c": 20.638}, "sites": [["Au", "3a", 0, 0, 0], ["Sn", "6c", 0, 0, 0.2502], ["As", "3b", 0, 0, 0.5]], "relaxed_in": "r²SCAN", "starting_structure": "a calculated one from the Alexandria database"}, "values": {"sites": {"Sn": {"isomer_shift_mm_per_s": 2.51, "quadrupole_splitting_mm_per_s": 0.16, "Vzz_1e21_V_per_m2": -1.96, "asymmetry": 0, "Vzz_axis": "along c"}}}, "ground_state": {"method": "r²SCAN", "program": "dft", "energy_above_hull_meV_per_atom": 21, "magnetic_order": "none"}, "notes_on_the_results": {"notes": ["By Löwdin's projections, Sn's valence shell holds 1.66 s and 2.32 p electrons, of which the p orbital along the axis of Vzz holds 0.80 electrons, and the two across it 0.76 each on average. These counts move charge from anions to cations, so they compare only between sites with like neighbours, and to about 0.03 electron. In our tests an imbalance of under 0.2 electron followed the gradient poorly. In a few test crystals an s electron was worth about +3.6 mm/s of shift, and a p electron −0.4."]}, "run_times": {"this_property": ["r²SCAN single point with electric field gradients (4 atoms, 10,976 k-points): 18 s on 16 vCPUs (AMD EPYC).", "r²SCAN single point with electric field gradients (4 atoms, 4,624 k-points): 32 s on 4 vCPUs (AMD EPYC).", "r²SCAN single point (4 atoms, 2,704 k-points): 24 s on 4 vCPUs (AMD EPYC).", "Together these used 8.5 vCPU-minutes."]}}